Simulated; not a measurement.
{"pair": "Mg–Pt", "atomic_numbers": [12, 78], "series": ["Short-range repulsion between Mg and another atom", "Short-range repulsion between Pt and another atom"], "about": "The energy of two neutral atoms as they're pushed together, over that of the separate atoms in the same method. It sets how an ion scatters and slows in plasma etching, sputtering and implantation. Each value is that of the lowest electronic state found with the nuclei at rest. A real collision can be too fast to stay in that state, and can eject electrons, and in a solid the neighbours change the last few eV.", "method": "All-electron calculations in PySCF, spin-unrestricted, with scalar relativity (spin-free X2C), Gaussian nuclei, density fitting and no spin–orbit coupling. The basis is Dyall's uncontracted all-electron triple-zeta one, to which we added even-tempered diffuse functions, and d and f functions in its gaps. It has no counterpoise correction. Of the functionals, r²SCAN is the main one, and only ωB97M-V has a term for dispersion.", "search": "At each distance r²SCAN searched the spins and the numbers of filled σ, π, δ and φ orbitals, in the like double-zeta basis, with real orbitals and the symmetry C2v. It moved one electron at a time, tried the neighbouring distances' configurations and orbitals, and tried opposite spins on the two atoms. The other methods ranked up to twelve of its configurations within 2 eV of its lowest, in that basis. Its own lowest few and each of theirs were then run in the triple-zeta basis, where each method gives its lowest. They all start from r²SCAN's orbitals, so they can miss a state that it puts higher or lacks, as where Hartree–Fock would part the two spins further, or slide into another of the same symmetry. No solution's stability was tested, so one may be a saddle point, and too high. For each free atom, up to eight within 2 eV were run in every method. A d-block atom was also run from every high-spin filling of its s and d orbitals, and of their hybrids. Under about 100 eV, Hartree–Fock then made a like search of its own for the pair, and gives the lower of its two results. MP2 and CCSD(T) weren't run on that search's states.", "correlated_methods": "CCSD(T) is unrestricted MP2 in the triple-zeta basis, plus the difference between CCSD(T) and MP2 in the double-zeta one, without its highest empty orbitals. For the pair it's the lowest over the configurations that are lowest in r²SCAN, ωB97M-V or MP2. A run with an amplitude over 0.6 has broken down, and isn't counted, for the pair or for an atom. CCSD(T) also needs the same Hartree–Fock determinant in both bases. So under 100 eV it isn't given where a jump in the difference between their MP2 correlation energies suggests otherwise, as at about 0.2% of points. MP2 and CCSD(T) correlate the outer 12 of the 90 electrons, and are given only at distances where a gap still lies between those and the rest. In MP2 tests of four heavy pairs that freeze shallow shells, that raised the repulsion by up to 4% at 20 to 110 eV, and by up to 16% at a few eV.", "formulas": "ZBL, Kr–C and Molière aren't calculations of this pair. They're the general screened Coulomb formulas that simulators of sputtering and implantation use, with the last two on Firsov's screening length, as in SDTrimSP's manual (Mutzke et al., report IPP 2019-02).", "numerical_checks": "A sample of 89 pairs was searched again, about twice as widely. Atoms with open d shells are the hardest to search, and there is one such atom in 39 of those pairs, and two in 14. Of the sample's 1845 distances, the second search was over 0.05 eV lower at 5 (at worst by 0.08 eV, for Mg–La at 2.2 Å, or 4% of its energy of 2.11 eV), and the first at 4 (at worst by 0.12 eV, for Br–Zr at 2 Å, or 7.1% of its energy of -1.67 eV). At 24 test geometries of 12 pairs, a much finer grid, exact integrals on the same density, and dropping fewer nearly dependent functions each moved r²SCAN's repulsion by at most 0.004 eV, and at most 0.7%.", "lab_check": "This sort of pair hasn't been checked against measurements, which we have only for pairs of noble gases. Pairs of noble gases missed our check against 26 curves of 14 pairs, which were fitted to the scattering of fast beams between 1954 and 1974, and mostly come from one review (Leonas, Sov. Phys. Usp. 15, 266 (1973)). At the middles of those curves, from 0.4 to 78 eV, r²SCAN's closest approach is off by a mean 5.4% (the mark was 5%, the signed mean is +3.7% and the worst 13%), CCSD(T)'s by 5.4% and the ZBL formula's by 9.7%. In its changes between pairs, of a mean 0.61 Å, r²SCAN is off by 21% (the mark was a third), with the right sign in 219 of the 222 over 0.1 Å.", "doubts": ["All the methods lack spin–orbit coupling, which is strong in Pt. In rough tests of six pairs with W, Pt, Pb or Bi (smeared r²SCAN without spin, in the double-zeta basis), it raised the repulsion by 8 to 48% at 2 to 5 eV, and moved it by up to 5% near 35 eV, and by at most 0.6% over 200 eV. So the last few eV are probably too low, and the free atom's spin needn't be the real one's.", "Some of these results are doubtful; see the notes after them."], "free_atoms_in_r²SCAN": {"Mg": {"spin": 0, "highest_filled_level_eV": -4.82}, "Pt": {"spin": 2, "highest_filled_level_eV": -5.54}}, "energies_eV": [{"distance_Å": 0.25, "r²SCAN": 8846.5, "LDA": 8832.9, "PBE0": 8843.9, "ωB97M-V": 8847.0, "Hartree–Fock": 8850.5, "ZBL": 9556.9, "Kr–C": 8927.9, "Molière": 9020.8}, {"distance_Å": 0.3, "r²SCAN": 5654.2, "LDA": 5643.5, "PBE0": 5652.5, "ωB97M-V": 5655.0, "Hartree–Fock": 5657.3, "ZBL": 6178.2, "Kr–C": 5770.0, "Molière": 6063.2}, {"distance_Å": 0.35, "r²SCAN": 3799.5, "LDA": 3790.2, "PBE0": 3798.3, "ωB97M-V": 3800.5, "Hartree–Fock": 3803.1, "ZBL": 4170.3, "Kr–C": 3885.5, "Molière": 4262.8}, {"distance_Å": 0.4, "r²SCAN": 2654.3, "LDA": 2645.6, "PBE0": 2653.3, "ωB97M-V": 2655.3, "Hartree–Fock": 2658.7, "ZBL": 2911.5, "Kr–C": 2700.5, "Molière": 3092.3}, {"distance_Å": 0.45, "r²SCAN": 1897.3, "LDA": 1889.6, "PBE0": 1896.3, "ωB97M-V": 1898.0, "Hartree–Fock": 1901.2, "ZBL": 2088.6, "Kr–C": 1925.2, "Molière": 2293.9}, {"distance_Å": 0.5, "r²SCAN": 1376.8, "LDA": 1370.6, "PBE0": 1376.3, "ωB97M-V": 1377.8, "Hartree–Fock": 1380.1, "ZBL": 1531.7, "Kr–C": 1401.7, "Molière": 1730.0}, {"distance_Å": 0.6, "r²SCAN": 761.2, "LDA": 756.5, "PBE0": 761.1, "ωB97M-V": 762.3, "Hartree–Fock": 764.0, "MP2": 764.4, "CCSD(T)": 764.0, "ZBL": 867.8, "Kr–C": 781.9, "Molière": 1018.9}, {"distance_Å": 0.7, "r²SCAN": 448.7, "LDA": 444.8, "PBE0": 448.6, "ωB97M-V": 449.6, "Hartree–Fock": 451.6, "MP2": 451.4, "CCSD(T)": 451.3, "ZBL": 518.1, "Kr–C": 459.6, "Molière": 619.6}, {"distance_Å": 0.8, "r²SCAN": 275.3, "LDA": 272.1, "PBE0": 275.3, "ωB97M-V": 276.2, "Hartree–Fock": 278.0, "MP2": 277.9, "CCSD(T)": 278.0, "ZBL": 321.5, "Kr–C": 280.9, "Molière": 385.1}, {"distance_Å": 0.9, "r²SCAN": 172.6, "LDA": 169.9, "PBE0": 172.8, "ωB97M-V": 173.7, "Hartree–Fock": 175.4, "MP2": 175.0, "CCSD(T)": 175.2, "ZBL": 205.6, "Kr–C": 176.8, "Molière": 243.3}, {"distance_Å": 1.0, "r²SCAN": 109.2, "LDA": 107.1, "PBE0": 109.5, "ωB97M-V": 110.3, "Hartree–Fock": 111.7, "MP2": 111.3, "CCSD(T)": 111.6, "ZBL": 134.8, "Kr–C": 113.7, "Molière": 155.7}, {"distance_Å": 1.1, "r²SCAN": 69.31, "LDA": 67.55, "PBE0": 69.7, "ωB97M-V": 70.39, "Hartree–Fock": 71.68, "MP2": 70.92, "CCSD(T)": 71.19, "ZBL": 90.29, "Kr–C": 74.31, "Molière": 100.6}, {"distance_Å": 1.2, "r²SCAN": 43.61, "LDA": 42.09, "PBE0": 44.11, "ωB97M-V": 44.72, "Hartree–Fock": 45.97, "MP2": 44.9, "CCSD(T)": 45.18, "ZBL": 61.61, "Kr–C": 49.21, "Molière": 65.57}, {"distance_Å": 1.3, "r²SCAN": 27.29, "LDA": 25.86, "PBE0": 27.83, "ωB97M-V": 28.33, "Hartree–Fock": 29.89, "MP2": 28.3, "CCSD(T)": 28.53, "ZBL": 42.76, "Kr–C": 32.91, "Molière": 43.03}, {"distance_Å": 1.4, "r²SCAN": 16.78, "LDA": 15.43, "PBE0": 17.27, "ωB97M-V": 17.64, "Hartree–Fock": 19.54, "MP2": 17.55, "CCSD(T)": 17.72, "ZBL": 30.14, "Kr–C": 22.19, "Molière": 28.41}, {"distance_Å": 1.5, "r²SCAN": 9.879, "LDA": 8.656, "PBE0": 10.32, "ωB97M-V": 10.62, "Hartree–Fock": 12.65, "MP2": 10.17, "CCSD(T)": 10.54, "ZBL": 21.55, "Kr–C": 15.05, "Molière": 18.85}, {"distance_Å": 1.6, "r²SCAN": 5.316, "LDA": 4.215, "PBE0": 5.739, "ωB97M-V": 6.002, "Hartree–Fock": 7.987, "MP2": 5.471, "CCSD(T)": 5.866, "ZBL": 15.61, "Kr–C": 10.27, "Molière": 12.57}, {"distance_Å": 1.8, "r²SCAN": 0.349, "LDA": -0.599, "PBE0": 0.74, "ωB97M-V": 0.959, "Hartree–Fock": 2.9, "MP2": 0.327, "CCSD(T)": 0.726, "ZBL": 8.483, "Kr–C": 4.841, "Molière": 5.646}, {"distance_Å": 2.0, "r²SCAN": -1.647, "LDA": -2.508, "PBE0": -1.295, "ωB97M-V": -1.1, "Hartree–Fock": 0.784, "MP2": -1.751, "CCSD(T)": -1.391, "ZBL": 4.794, "Kr–C": 2.313, "Molière": 2.568}, {"distance_Å": 2.2, "r²SCAN": -2.246, "LDA": -3.037, "PBE0": -1.924, "ωB97M-V": -1.754, "Hartree–Fock": -0.376, "MP2": -2.084, "CCSD(T)": -1.973, "ZBL": 2.796, "Kr–C": 1.117, "Molière": 1.18}], "closest_approach": {"about": "The turning point of a head-on collision with that energy in the centre-of-mass frame, by interpolating each method's energies.", "values": [{"energy_eV": 1, "distance_Å": {"r²SCAN": 1.76, "LDA": 1.712, "PBE0": 1.783, "ωB97M-V": 1.797, "Hartree–Fock": 1.974, "MP2": 1.761, "CCSD(T)": 1.783, "ZBL": 2.607, "Kr–C": 2.231, "Molière": 2.243}, "formulas'_errors_in_%_of_r²SCAN's_distance": {"ZBL": 48.1, "Kr–C": 26.7, "Molière": 27.4}, "of_the_methods_but_Hartree–Fock": {"spread_in_%_of_r²SCAN's_distance": 4.9, "against_ZBL": "all stop the atoms closer together"}}, {"energy_eV": 3, "distance_Å": {"r²SCAN": 1.672, "LDA": 1.637, "PBE0": 1.688, "ωB97M-V": 1.697, "Hartree–Fock": 1.794, "MP2": 1.675, "CCSD(T)": 1.69, "ZBL": 2.173, "Kr–C": 1.929, "Molière": 1.96}, "formulas'_errors_in_%_of_r²SCAN's_distance": {"ZBL": 30.0, "Kr–C": 15.4, "Molière": 17.2}, "of_the_methods_but_Hartree–Fock": {"spread_in_%_of_r²SCAN's_distance": 3.6, "against_ZBL": "all stop the atoms closer together"}}, {"energy_eV": 10, "distance_Å": {"r²SCAN": 1.498, "LDA": 1.476, "PBE0": 1.506, "ωB97M-V": 1.511, "Hartree–Fock": 1.552, "MP2": 1.503, "CCSD(T)": 1.51, "ZBL": 1.745, "Kr–C": 1.607, "Molière": 1.657}, "formulas'_errors_in_%_of_r²SCAN's_distance": {"ZBL": 16.5, "Kr–C": 7.3, "Molière": 10.6}, "of_the_methods_but_Hartree–Fock": {"spread_in_%_of_r²SCAN's_distance": 2.3, "against_ZBL": "all stop the atoms closer together"}}, {"energy_eV": 30, "distance_Å": {"r²SCAN": 1.28, "LDA": 1.27, "PBE0": 1.284, "ωB97M-V": 1.288, "Hartree–Fock": 1.299, "MP2": 1.288, "CCSD(T)": 1.289, "ZBL": 1.401, "Kr–C": 1.323, "Molière": 1.387}, "formulas'_errors_in_%_of_r²SCAN's_distance": {"ZBL": 9.5, "Kr–C": 3.4, "Molière": 8.3}, "of_the_methods_but_Hartree–Fock": {"spread_in_%_of_r²SCAN's_distance": 1.5, "against_ZBL": "all stop the atoms closer together"}}, {"energy_eV": 100, "distance_Å": {"r²SCAN": 1.019, "LDA": 1.015, "PBE0": 1.02, "ωB97M-V": 1.022, "Hartree–Fock": 1.025, "MP2": 1.024, "CCSD(T)": 1.024, "ZBL": 1.074, "Kr–C": 1.03, "Molière": 1.101}, "formulas'_errors_in_%_of_r²SCAN's_distance": {"ZBL": 5.4, "Kr–C": 1.0, "Molière": 8.0}, "of_the_methods_but_Hartree–Fock": {"spread_in_%_of_r²SCAN's_distance": 0.9, "against_ZBL": "all stop the atoms closer together"}}, {"energy_eV": 300, "distance_Å": {"r²SCAN": 0.782, "LDA": 0.78, "PBE0": 0.782, "ωB97M-V": 0.783, "Hartree–Fock": 0.784, "MP2": 0.784, "CCSD(T)": 0.784, "ZBL": 0.815, "Kr–C": 0.786, "Molière": 0.854}, "formulas'_errors_in_%_of_r²SCAN's_distance": {"ZBL": 4.2, "Kr–C": 0.5, "Molière": 9.2}, "of_the_methods_but_Hartree–Fock": {"spread_in_%_of_r²SCAN's_distance": 0.5, "against_ZBL": "all stop the atoms closer together"}}, {"energy_eV": 1000, "distance_Å": {"r²SCAN": 0.552, "LDA": 0.552, "PBE0": 0.552, "ωB97M-V": 0.553, "Hartree–Fock": 0.553, "ZBL": 0.574, "Kr–C": 0.557, "Molière": 0.604}, "formulas'_errors_in_%_of_r²SCAN's_distance": {"ZBL": 3.9, "Kr–C": 0.7, "Molière": 9.3}, "of_the_methods_but_Hartree–Fock": {"spread_in_%_of_r²SCAN's_distance": 0.2, "against_ZBL": "all stop the atoms closer together"}}, {"energy_eV": 3000, "distance_Å": {"r²SCAN": 0.3825, "LDA": 0.3821, "PBE0": 0.3824, "ωB97M-V": 0.3825, "Hartree–Fock": 0.3827, "ZBL": 0.3957, "Kr–C": 0.3851, "Molière": 0.4049}, "formulas'_errors_in_%_of_r²SCAN's_distance": {"ZBL": 3.4, "Kr–C": 0.7, "Molière": 5.9}, "of_the_methods_but_Hartree–Fock": {"spread_in_%_of_r²SCAN's_distance": 0.1, "against_ZBL": "all stop the atoms closer together"}}]}, "momentum_transfer_cross_section": {"about": "The classical scattering integral of 1 − cos θ over the impact area, at that energy in the centre-of-mass frame, by our own quadrature. A calculated curve counts only where it's positive, so the pair's attraction is left out. The nuclear stopping is the energy that the moving atom loses to one at rest, integrated over the impact area, and so is that area times half its loss in a head-on collision. It's for the elements' mean masses, and leaves out electronic stopping.", "values": [{"energy_eV": 100, "area_Å²": {"r²SCAN": 3.81, "LDA": 3.77, "PBE0": 3.82, "ωB97M-V": 3.83, "Hartree–Fock": 3.84, "MP2": 3.85, "CCSD(T)": 3.85, "ZBL": 4.26, "Kr–C": 3.9, "Molière": 4.39}, "formulas'_errors_in_%_of_r²SCAN's_area": {"ZBL": 11.9, "Kr–C": 2.3, "Molière": 15.4}, "nuclear_stopping": {"Mg on Pt": {"energy_in_the_laboratory_eV": 112, "eV_Å²": {"r²SCAN": 84.4, "ZBL": 94.4}}, "Pt on Mg": {"energy_in_the_laboratory_eV": 903, "eV_Å²": {"r²SCAN": 677.0, "ZBL": 758.0}}}}, {"energy_eV": 300, "area_Å²": {"r²SCAN": 2.33, "LDA": 2.32, "PBE0": 2.33, "ωB97M-V": 2.34, "Hartree–Fock": 2.34, "MP2": 2.35, "CCSD(T)": 2.35, "ZBL": 2.53, "Kr–C": 2.35, "Molière": 2.74}, "formulas'_errors_in_%_of_r²SCAN's_area": {"ZBL": 8.2, "Kr–C": 0.6, "Molière": 17.4}, "nuclear_stopping": {"Mg on Pt": {"energy_in_the_laboratory_eV": 337, "eV_Å²": {"r²SCAN": 155.0, "ZBL": 168.0}}, "Pt on Mg": {"energy_in_the_laboratory_eV": 2708, "eV_Å²": {"r²SCAN": 1240.0, "ZBL": 1350.0}}}}, {"energy_eV": 1000, "area_Å²": {"r²SCAN": 1.21, "LDA": 1.21, "PBE0": 1.21, "ωB97M-V": 1.21, "Hartree–Fock": 1.21, "ZBL": 1.31, "Kr–C": 1.22, "Molière": 1.45}, "formulas'_errors_in_%_of_r²SCAN's_area": {"ZBL": 7.9, "Kr–C": 1.1, "Molière": 20.0}, "nuclear_stopping": {"Mg on Pt": {"energy_in_the_laboratory_eV": 1125, "eV_Å²": {"r²SCAN": 268.0, "ZBL": 289.0}}, "Pt on Mg": {"energy_in_the_laboratory_eV": 9026, "eV_Å²": {"r²SCAN": 2150.0, "ZBL": 2320.0}}}}, {"energy_eV": 3000, "area_Å²": {"r²SCAN": 0.608, "LDA": 0.606, "PBE0": 0.608, "ωB97M-V": 0.608, "Hartree–Fock": 0.608, "ZBL": 0.65, "Kr–C": 0.614, "Molière": 0.704}, "formulas'_errors_in_%_of_r²SCAN's_area": {"ZBL": 6.9, "Kr–C": 1.1, "Molière": 15.9}, "nuclear_stopping": {"Mg on Pt": {"energy_in_the_laboratory_eV": 3374, "eV_Å²": {"r²SCAN": 404.0, "ZBL": 432.0}}, "Pt on Mg": {"energy_in_the_laboratory_eV": 27079, "eV_Å²": {"r²SCAN": 3240.0, "ZBL": 3470.0}}}}]}, "electronic_states": {"about": "In r²SCAN. The screening is the energy as a share of the bare nuclei's repulsion. The spin is the excess of electrons with one spin over those with the other, or 2S. Where S² is well over S(S + 1), the determinant mixes several spin states, and its spin needn't be the true ground state's. Other methods' spins are given where their lowest configuration's differs. A dipole is positive if the second atom's end is. The next configuration's energy is over the lowest's, and is given only where one that was run lies within 1 eV. It has to differ in its numbers of σ, π, δ or φ electrons, or of doubly filled orbitals.", "values": [{"distance_Å": 0.25, "screening": 0.164, "electrons": "34 σ, 36 π, 16 δ, 4 φ", "spin": 0, "S²": 0.0, "highest_filled_level_eV": -3.37, "dipole_D": -1.41, "next_configuration_eV": 0.97, "starts_tried": 8}, {"distance_Å": 0.3, "screening": 0.126, "electrons": "32 σ, 38 π, 16 δ, 4 φ", "spin": 2, "S²": 2.02, "highest_filled_level_eV": -3.29, "dipole_D": -2.78, "next_configuration_eV": 0.02, "starts_tried": 12}, {"distance_Å": 0.35, "screening": 0.0987, "electrons": "32 σ, 38 π, 16 δ, 4 φ", "spin": 2, "S²": 2.01, "highest_filled_level_eV": -3.96, "dipole_D": -2.69, "next_configuration_eV": 0.98, "starts_tried": 11}, {"distance_Å": 0.4, "screening": 0.0788, "electrons": "33 σ, 37 π, 16 δ, 4 φ", "spin": 2, "S²": 2.01, "highest_filled_level_eV": -3.96, "dipole_D": -0.89, "next_configuration_eV": 0.47, "starts_tried": 13}, {"distance_Å": 0.45, "screening": 0.0633, "electrons": "34 σ, 36 π, 16 δ, 4 φ", "spin": 0, "S²": 0.0, "highest_filled_level_eV": -4.31, "dipole_D": 3.53, "next_configuration_eV": 0.32, "starts_tried": 9}, {"distance_Å": 0.5, "screening": 0.0511, "electrons": "33 σ, 37 π, 16 δ, 4 φ", "spin": 2, "S²": 2.01, "highest_filled_level_eV": -4.7, "dipole_D": 1.03, "spin_in_other_methods": {"LDA": 0, "ωB97M-V": 0}, "next_configuration_eV": 0.25, "starts_tried": 11}, {"distance_Å": 0.6, "screening": 0.0339, "electrons": "32 σ, 38 π, 16 δ, 4 φ", "spin": 2, "S²": 2.05, "highest_filled_level_eV": -5.69, "dipole_D": 0.58, "next_configuration_eV": 0.23, "starts_tried": 17}, {"distance_Å": 0.7, "screening": 0.0233, "electrons": "32 σ, 38 π, 16 δ, 4 φ", "spin": 2, "S²": 2.02, "highest_filled_level_eV": -5.2, "dipole_D": -0.79, "next_configuration_eV": 0.59, "starts_tried": 17}, {"distance_Å": 0.8, "screening": 0.0163, "electrons": "32 σ, 38 π, 16 δ, 4 φ", "spin": 2, "S²": 2.03, "highest_filled_level_eV": -4.84, "dipole_D": -0.61, "next_configuration_eV": 0.36, "starts_tried": 13}, {"distance_Å": 0.9, "screening": 0.0115, "electrons": "33 σ, 37 π, 16 δ, 4 φ", "spin": 2, "S²": 2.01, "highest_filled_level_eV": -4.2, "dipole_D": 1.87, "next_configuration_eV": 0.22, "starts_tried": 12}, {"distance_Å": 1.0, "screening": 0.0081, "electrons": "33 σ, 37 π, 16 δ, 4 φ", "spin": 2, "S²": 2.01, "highest_filled_level_eV": -3.74, "dipole_D": 2.38, "next_configuration_eV": 0.65, "starts_tried": 12}, {"distance_Å": 1.1, "screening": 0.00566, "electrons": "34 σ, 36 π, 16 δ, 4 φ", "spin": 2, "S²": 2.01, "highest_filled_level_eV": -3.41, "dipole_D": -2.2, "next_configuration_eV": 0.6, "starts_tried": 10}, {"distance_Å": 1.2, "screening": 0.00388, "electrons": "34 σ, 36 π, 16 δ, 4 φ", "spin": 0, "S²": 0.81, "highest_filled_level_eV": -4.19, "dipole_D": -0.56, "spin_in_other_methods": {"Hartree–Fock": 2}, "starts_tried": 9}, {"distance_Å": 1.3, "screening": 0.00263, "electrons": "34 σ, 36 π, 16 δ, 4 φ", "spin": 0, "S²": 0.56, "highest_filled_level_eV": -4.28, "dipole_D": -0.63, "spin_in_other_methods": {"Hartree–Fock": 2}, "next_configuration_eV": 0.49, "starts_tried": 8}, {"distance_Å": 1.4, "screening": 0.00174, "electrons": "34 σ, 36 π, 16 δ, 4 φ", "spin": 0, "S²": 0.25, "highest_filled_level_eV": -4.48, "dipole_D": -1.34, "next_configuration_eV": 0.96, "starts_tried": 12}, {"distance_Å": 1.5, "screening": 0.0011, "electrons": "34 σ, 36 π, 16 δ, 4 φ", "spin": 0, "S²": 0.0, "highest_filled_level_eV": -4.82, "dipole_D": -2.2, "starts_tried": 14}, {"distance_Å": 1.6, "screening": 0.000631, "electrons": "34 σ, 36 π, 16 δ, 4 φ", "spin": 0, "S²": 0.0, "highest_filled_level_eV": -4.88, "dipole_D": -2.75, "starts_tried": 14}, {"distance_Å": 1.8, "screening": 4.66e-05, "electrons": "34 σ, 36 π, 16 δ, 4 φ", "spin": 0, "S²": 0.0, "highest_filled_level_eV": -4.36, "dipole_D": -3.38, "starts_tried": 14}, {"distance_Å": 2.0, "screening": -0.000244, "electrons": "34 σ, 36 π, 16 δ, 4 φ", "spin": 0, "S²": 0.0, "highest_filled_level_eV": -4.1, "dipole_D": -3.67, "spin_in_other_methods": {"Hartree–Fock": 2}, "next_configuration_eV": 0.81, "starts_tried": 16}, {"distance_Å": 2.2, "screening": -0.000367, "electrons": "34 σ, 36 π, 16 δ, 4 φ", "spin": 0, "S²": 0.3, "highest_filled_level_eV": -4.11, "dipole_D": -3.24, "spin_in_other_methods": {"Hartree–Fock": 2}, "next_configuration_eV": 0.36, "starts_tried": 17}]}, "convergence_with_the_basis": [{"distance_Å": 0.4, "r²SCAN_eV": {"double_zeta": 2680.6, "triple_zeta": 2654.3, "quadruple_zeta": 2650.8}, "triple_over_quadruple_in_%": 0.1}, {"distance_Å": 0.8, "r²SCAN_eV": {"double_zeta": 278.8, "triple_zeta": 275.3, "quadruple_zeta": 274.6}, "triple_over_quadruple_in_%": 0.3}, {"distance_Å": 1.3, "r²SCAN_eV": {"double_zeta": 27.66, "triple_zeta": 27.29, "quadruple_zeta": 27.24}, "triple_over_quadruple_in_%": 0.2}, {"distance_Å": 1.6, "r²SCAN_eV": {"double_zeta": 5.456, "triple_zeta": 5.316, "quadruple_zeta": 5.296}, "triple_over_quadruple_in_%": 0.4}], "against_VASP": {"about": "How close VASP's PAW files can come. These are other runs than those above: r²SCAN without spin and with Fermi smearing of 0.3 eV, for the pair and its atoms, so that both codes treat spin and occupations alike. The values are free energies. VASP had its PBE-made files, a cubic box of 11 Å and the stated cutoff. Its error is against PySCF with all electrons, and includes those of its frozen cores, its overlapping spheres, its cutoff and its box, and that of PySCF's basis. The box's reached 3.5% in tests with Cs, at 3 eV. VASP's error is given as a percentage only where the all-electron repulsion is over 3 eV. A null is a run that didn't converge or finish, as VASP's may not where its spheres overlap far.", "values": [{"distance_Å": 0.9, "all_electrons_eV": 172.8, "VASP_eV": {"Mg and Pt at 400 eV": 49.69, "Mg_pv and Pt_pv at 500 eV": 170.0, "Mg_sv_GW and Pt_sv_GW at 900 eV": 205.8}, "error_in_%": {"Mg and Pt at 400 eV": -71.2, "Mg_pv and Pt_pv at 500 eV": -1.6, "Mg_sv_GW and Pt_sv_GW at 900 eV": 19.1}}, {"distance_Å": 1.0, "all_electrons_eV": 109.4, "VASP_eV": {"Mg and Pt at 400 eV": 35.71, "Mg_pv and Pt_pv at 500 eV": 104.2, "Mg_sv_GW and Pt_sv_GW at 900 eV": 125.6}, "error_in_%": {"Mg and Pt at 400 eV": -67.4, "Mg_pv and Pt_pv at 500 eV": -4.7, "Mg_sv_GW and Pt_sv_GW at 900 eV": 14.8}}, {"distance_Å": 1.1, "all_electrons_eV": 69.62, "VASP_eV": {"Mg and Pt at 400 eV": 26.35, "Mg_pv and Pt_pv at 500 eV": 65.51, "Mg_sv_GW and Pt_sv_GW at 900 eV": 76.76}, "error_in_%": {"Mg and Pt at 400 eV": -62.2, "Mg_pv and Pt_pv at 500 eV": -5.9, "Mg_sv_GW and Pt_sv_GW at 900 eV": 10.3}}, {"distance_Å": 1.2, "all_electrons_eV": 44.03, "VASP_eV": {"Mg and Pt at 400 eV": 19.96, "Mg_pv and Pt_pv at 500 eV": 42.22, "Mg_sv_GW and Pt_sv_GW at 900 eV": 46.9}, "error_in_%": {"Mg and Pt at 400 eV": -54.7, "Mg_pv and Pt_pv at 500 eV": -4.1, "Mg_sv_GW and Pt_sv_GW at 900 eV": 6.5}}, {"distance_Å": 1.3, "all_electrons_eV": 27.6, "VASP_eV": {"Mg and Pt at 400 eV": 15.07, "Mg_pv and Pt_pv at 500 eV": 27.47, "Mg_sv_GW and Pt_sv_GW at 900 eV": 28.68}, "error_in_%": {"Mg and Pt at 400 eV": -45.4, "Mg_pv and Pt_pv at 500 eV": -0.5, "Mg_sv_GW and Pt_sv_GW at 900 eV": 3.9}}, {"distance_Å": 1.4, "all_electrons_eV": 17.0, "VASP_eV": {"Mg and Pt at 400 eV": 10.89, "Mg_pv and Pt_pv at 500 eV": 17.54, "Mg_sv_GW and Pt_sv_GW at 900 eV": 17.43}, "error_in_%": {"Mg and Pt at 400 eV": -35.9, "Mg_pv and Pt_pv at 500 eV": 3.2, "Mg_sv_GW and Pt_sv_GW at 900 eV": 2.5}}, {"distance_Å": 1.5, "all_electrons_eV": 10.08, "VASP_eV": {"Mg and Pt at 400 eV": 7.264, "Mg_pv and Pt_pv at 500 eV": 10.63, "Mg_sv_GW and Pt_sv_GW at 900 eV": 10.28}, "error_in_%": {"Mg and Pt at 400 eV": -27.9, "Mg_pv and Pt_pv at 500 eV": 5.5, "Mg_sv_GW and Pt_sv_GW at 900 eV": 2.0}}, {"distance_Å": 1.6, "all_electrons_eV": 5.508, "VASP_eV": {"Mg and Pt at 400 eV": 4.269, "Mg_pv and Pt_pv at 500 eV": 5.86, "Mg_sv_GW and Pt_sv_GW at 900 eV": 5.601}, "error_in_%": {"Mg and Pt at 400 eV": -22.5, "Mg_pv and Pt_pv at 500 eV": 6.4, "Mg_sv_GW and Pt_sv_GW at 900 eV": 1.7}}, {"distance_Å": 1.8, "all_electrons_eV": 0.468, "VASP_eV": {"Mg and Pt at 400 eV": 0.243, "Mg_pv and Pt_pv at 500 eV": 0.55, "Mg_sv_GW and Pt_sv_GW at 900 eV": 0.475}}, {"distance_Å": 2.0, "all_electrons_eV": -1.644, "VASP_eV": {"Mg and Pt at 400 eV": -1.684, "Mg_pv and Pt_pv at 500 eV": -1.625, "Mg_sv_GW and Pt_sv_GW at 900 eV": -1.651}}, {"distance_Å": 2.2, "all_electrons_eV": -2.368, "VASP_eV": {"Mg and Pt at 400 eV": -2.368, "Mg_pv and Pt_pv at 500 eV": -2.364, "Mg_sv_GW and Pt_sv_GW at 900 eV": -2.374}}]}, "notes_on_the_results": {"doubts": ["At 1.4, 2.2 Å a coupled-cluster amplitude is over 0.25, so one determinant describes the pair poorly, and MP2 and CCSD(T) are less sure there."]}, "run_times": ["a free atom's levels in PySCF, in r²SCAN and then Hartree–Fock, to choose its frozen core, 2 runs (1 atoms): 2 to 10 s each on 16 vCPUs (AMD EPYC).", "all-electron runs of a free atom in PySCF: a search of its configurations in r²SCAN, and then LDA, PBE0, ωB97M-V, Hartree–Fock, MP2 and CCSD(T), 2 runs (1 atoms): 7 to 421 s each on 16 vCPUs (AMD EPYC, Intel Xeon).", "all-electron runs of the pair at each distance in PySCF: a search of its configurations in r²SCAN, and then LDA, PBE0, ωB97M-V, Hartree–Fock, MP2 and CCSD(T) (2 atoms): 2,869 s on 32 vCPUs (AMD EPYC).", "a search of the pair's configurations, in all-electron Hartree–Fock in PySCF (2 atoms): 2,676 s on 16 vCPUs (AMD EPYC).", "all-electron runs of a free atom in PySCF, from each high-spin filling of its s and d orbitals: r²SCAN, LDA, PBE0, ωB97M-V, Hartree–Fock, MP2 and CCSD(T) (1 atoms): 360 s on 16 vCPUs (AMD EPYC).", "all-electron r²SCAN single points without spin in PySCF, of the pair and its atoms (2 atoms): 124 s on 16 vCPUs (AMD EPYC)."]}